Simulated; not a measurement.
{"formula": "Mo3RhB3", "space_group": "Cmcm", "property": "relaxed structure and formation energy", "method": {"name": "r²SCAN", "program": "dft", "known_error": "On alloys and other crystals with few anions or none in our tests, it missed measured formation enthalpies by 0.05 eV per atom and volumes by 1.5% on average. Its competing phases and elements may have used any of our builds. Put on one zero, their energies agreed within 0.13 meV per atom in nine of ten, but about one magnetic run in fifty ended in another state."}, "notes": ["A learned potential took the relaxation's first steps, and DFT finished it. No distortion of lower symmetry was looked for, except any that an order of spins or orbitals brings, so the crystal may be unstable against one.", "The hull is built from a list of measured and predicted phases of these elements, in the same method. Most of those were relaxed by a learned potential and then loosely by DFT, which in a few left the potential's cell as it was.", "In our tests the cohesive energies of 22 transition metals missed by 0.4 eV per atom on average, and a compound carries its elements' errors in proportion.", "The states at the Fermi level are averaged over about 0.1 eV.", "A label such as Mo1 counts that element's sites, in the structure's order.", "The formation energy is relative to bcc Mo, fcc Rh and α-rhombohedral B.", "Our list of phases has no other structure of this formula, so none was compared."], "values": {"formation_energy_eV_per_atom": -0.453, "energy_above_hull_meV_per_atom": 29, "cohesive_energy_eV_per_atom": 6.3, "band_gap_eV": 0.0, "states_at_fermi_level_per_eV_per_atom": 0.47, "unenhanced_sommerfeld_coefficient_mJ_per_K2_per_mol_of_atoms": 1.1, "density_g_per_cm3": 9.22, "volume_Å3_per_atom": 10.89, "magnetic_order": "none", "dimensions_of_bonding": 3, "is_polar": false, "nearest_neighbours_Å": {"B–B": 1.83, "Rh–B": 2.17, "Mo–B": 2.29}, "neighbours": {"Mo1": "7 B (4 at 2.35, 2 at 2.40 and 1 at 2.52 Å), 2 Rh at 2.77 Å and 8 Mo (4 at 2.87, 2 at 2.88 and 2 at 3.19 Å)", "Mo2": "6 B (4 at 2.29 to 2.30 and 2 at 2.66 to 2.71 Å), 3 Rh (2 at 2.75 and 1 at 2.77 Å) and 8 Mo at 2.87 to 3.19 Å", "Rh": "4 B at 2.17 Å and 8 Mo (4 at 2.75 and 4 at 2.77 Å)", "B1": "2 B at 1.83 Å (114° apart) and 7 Mo (4 at 2.29, 2 at 2.40 and 1 at 2.52 Å)", "B2": "1 B at 1.83 Å, 2 Rh at 2.17 Å and 6 Mo (4 at 2.30 to 2.35 and 2 at 2.66 to 2.71 Å)"}, "shortest_distances_of_other_pairs_Å": {"Rh–Rh": 3.19}, "lowest_mixture_of_other_formulas": [{"formula": "MoB", "space_group": "I4_1/amd", "share_of_atoms": 0.79, "formation_energy_eV_per_atom": -0.525, "structure_is_from": "the Materials Project"}, {"formula": "MoRh3", "space_group": "P6_3/mmc", "share_of_atoms": 0.135, "formation_energy_eV_per_atom": -0.262, "structure_is_from": "the Materials Project"}, {"formula": "Rh5B4", "space_group": "P6_3/mmc", "share_of_atoms": 0.076, "formation_energy_eV_per_atom": -0.413, "structure_is_from": "the Materials Project"}], "energy_above_that_mixture_meV_per_atom": 29}, "structure": {"cell": {"a": 3.185, "b": 8.633, "c": 11.091}, "sites": [["Mo", "4c", 0, 0.0009, 0.25], ["Mo", "8f", 0, 0.2857, 0.1141], ["Rh", "4a", 0, 0, 0], ["B", "4c", 0, 0.7085, 0.25], ["B", "8f", 0, 0.4066, 0.6112]], "relaxed_in": "r²SCAN", "before_relaxation": {"source": "a guess, made by putting other elements into another crystal's structure, and relaxing or resizing it with learned potentials", "space_group": "Cmcm", "cell": {"a": 3.181, "b": 8.635, "c": 11.04}, "sites": [["Mo", "4c", 0, 0.0027, 0.25], ["Mo", "8f", 0, 0.2848, 0.1124], ["Rh", "4a", 0, 0, 0], ["B", "4c", 0, 0.7059, 0.25], ["B", "8f", 0, 0.4071, 0.6102]]}}, "notes_on_the_results": {"notes": ["The relaxed crystal is itself among the listed phases, one built by analogy with a form of Mo₃CoB₃.", "No lower state came from starting with parallel or opposed spins."]}, "run_times": {"relaxation_and_ground_state": ["The learned potential PET-MAD, first guess at the structure, which DFT may not use (14 atoms): 10 s on 4 vCPUs (AMD EPYC).", "r²SCAN single point, 8 runs (14 atoms): from 10 s (216 k-points, light settings) to 35 s (216 k-points, spin-polarised, light settings) on 4 vCPUs (AMD EPYC), summing to 2.8 min.", "r²SCAN single point, 4 runs: from 9 s (14 atoms, 216 k-points, spin-polarised, light settings) to 19 s (28 atoms, 120 k-points, spin-polarised, light settings) on 16 vCPUs (AMD EPYC), summing to 55 s.", "r²SCAN relaxation, 2 runs (14 atoms): 12 s (288 k-points, 6 steps) and 15 s (648 k-points, 4 steps) on 16 vCPUs (AMD EPYC).", "r²SCAN single point with band energies (14 atoms, 288 k-points, bands at 274 k-points): 14 s on 16 vCPUs (AMD EPYC).", "Together these used 38 vCPU-minutes."]}}